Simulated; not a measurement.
{"formula": "Sr5Bi3O12", "space_group": "P-1", "property": "electric field gradients and quadrupole couplings", "method": {"name": "r²SCAN", "program": "dft", "known_error": "In our tests on 74 crystals, 83 quadrupole couplings of various elements lay typically 10% from the measured ones, and within 25% four times in five, though small ones can be far off."}, "notes": ["The gradients are for atoms at rest. Vzz is the tensor's principal value of largest size. A coupling is the size of eQVzz/h, for the isotope's tabulated quadrupole moment Q (Stone, IAEA, INDC(NDS)-0833, 2021, and for Bi arXiv:2503.19488). A site's number counts its element's sites in the structure's order. The gradients are calculated with harder PAW data than usual, which can change the gradients at elements other than Bi by about a tenth.", "Spin–orbit coupling is left out, which can move the gradients at and beside Bi. In our tests it moved some heavy elements' by next to nothing, and Bi's in Bi₂Se₃ by over half."], "caution": "The crystal's structure or ground state is in some doubt; see the notes after the results.", "structure": {"cell": {"a": 5.95, "b": 6.119, "c": 8.489, "alpha": 89.67, "beta": 89.82, "gamma": 89.97}, "sites": [["Sr", "1a", 0, 0, 0], ["Sr", "2i", 0.0152, 0.5513, 0.7571], ["Sr", "2i", 0.4889, 0.0484, 0.7553], ["Bi", "1b", 0, 0, 0.5], ["Bi", "1e", 0.5, 0.5, 0], ["Bi", "1h", 0.5, 0.5, 0.5], ["O", "2i", 0.1048, 0.0425, 0.2724], ["O", "2i", 0.2087, 0.2822, 0.5628], ["O", "2i", 0.2125, 0.3252, 0.9543], ["O", "2i", 0.2863, 0.7896, 0.556], ["O", "2i", 0.33, 0.786, 0.9493], ["O", "2i", 0.3966, 0.5409, 0.2507]], "relaxed_in": "r²SCAN", "starting_structure": "a calculated one from the Materials Project"}, "values": {"sites": {"Sr1": {"Vzz_1e21_V_per_m2": 2.37, "asymmetry": 0.44, "isotope": "87Sr", "quadrupole_coupling_size_MHz": 17.5, "highest_NQR_line_MHz": 2.87}, "Sr2": {"Vzz_1e21_V_per_m2": -6.16, "asymmetry": 0.41, "isotope": "87Sr", "quadrupole_coupling_size_MHz": 45.4, "highest_NQR_line_MHz": 7.47}, "Sr3": {"Vzz_1e21_V_per_m2": -5.19, "asymmetry": 0.48, "isotope": "87Sr", "quadrupole_coupling_size_MHz": 38.3, "highest_NQR_line_MHz": 6.26}, "Bi1": {"Vzz_1e21_V_per_m2": -44.9, "asymmetry": 0.13, "Vzz_axis": "towards a neighbouring O", "isotope": "209Bi", "quadrupole_coupling_size_MHz": 458, "highest_NQR_line_MHz": 76.2}, "Bi2": {"Vzz_1e21_V_per_m2": 49.9, "asymmetry": 0.06, "Vzz_axis": "towards a neighbouring O", "isotope": "209Bi", "quadrupole_coupling_size_MHz": 509, "highest_NQR_line_MHz": 84.8}, "Bi3": {"Vzz_1e21_V_per_m2": -9.91, "asymmetry": 0.2, "Vzz_axis": "at 16° to its shortest bond (to O)", "isotope": "209Bi", "quadrupole_coupling_size_MHz": 101, "highest_NQR_line_MHz": 16.8}, "O1": {"Vzz_1e21_V_per_m2": 11.6, "asymmetry": 0.08, "isotope": "17O", "quadrupole_coupling_size_MHz": 7.17, "highest_NQR_line_MHz": 2.15}, "O2": {"Vzz_1e21_V_per_m2": 12.5, "asymmetry": 0.03, "isotope": "17O", "quadrupole_coupling_size_MHz": 7.72, "highest_NQR_line_MHz": 2.32}, "O3": {"Vzz_1e21_V_per_m2": 10.1, "asymmetry": 0.31, "isotope": "17O", "quadrupole_coupling_size_MHz": 6.26, "highest_NQR_line_MHz": 1.85}, "O4": {"Vzz_1e21_V_per_m2": 12.3, "asymmetry": 0.09, "isotope": "17O", "quadrupole_coupling_size_MHz": 7.64, "highest_NQR_line_MHz": 2.29}, "O5": {"Vzz_1e21_V_per_m2": 9.91, "asymmetry": 0.24, "isotope": "17O", "quadrupole_coupling_size_MHz": 6.13, "highest_NQR_line_MHz": 1.82}, "O6": {"Vzz_1e21_V_per_m2": 10.9, "asymmetry": 0.23, "isotope": "17O", "quadrupole_coupling_size_MHz": 6.74, "highest_NQR_line_MHz": 2.0}}}, "ground_state": {"method": "r²SCAN", "program": "dft", "energy_above_hull_meV_per_atom": 8, "magnetic_order": "none"}, "notes_on_the_results": {"notes": ["By Löwdin's projections, Bi1's p orbital along the axis of Vzz holds 0.57 electrons, and the two across it 0.56 each on average; Bi2's p orbital along the axis of Vzz holds 0.56 electrons, and the two across it 0.57 each on average; Bi3's p orbital along the axis of Vzz holds 0.55 electrons, and the two across it 0.54 each on average. These counts move charge from anions to cations, so they compare only between sites with like neighbours, and to about 0.03 electron. In our tests an imbalance of under 0.2 electron followed the gradient poorly.", "At Sr1, Sr2, Sr3, O1, O2, O3, O4, O5 and O6, a coarser mesh of k-points may change the gradient by up to a quarter, or by 0.04 × 10²¹ V/m² where it is small.", "The remaining notes are on the crystal's structure and ground state.", "By the formula's charges, its Bi has a partly filled s shell, so in the real crystal those ions may split into two valences and open a gap. In our tests BaBiO₃, SrBiO₃ and BiO₂ were metals with one Bi site, but had gaps in lower forms with two."]}, "run_times": {"this_property": ["r²SCAN single point with electric field gradients, 2 runs (20 atoms, 800 eV cutoff): 55 s (280 k-points) and 97 s (640 k-points) on 16 vCPUs (AMD EPYC).", "r²SCAN single point (20 atoms, 280 k-points): 32 s on 16 vCPUs (AMD EPYC).", "Together these used 49 vCPU-minutes."]}}